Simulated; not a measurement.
{"formula": "AgCuPu2O8", "space_group": "P-1", "property": "effective masses", "method": {"name": "r²SCAN without spin–orbit coupling or phonons, as the bare bands' conductivity masses, averaged over each edge's carriers at 300 K", "program": "The DFT code and BoltzTraP2 26.3.1"}, "notes": ["A carrier's mass is the harmonic mean over directions.", "The distance to the next band is the least at one k-point, among the states within 0.1 eV of the edge.", "The moments are held in their order, which a real crystal may have lost at 300 K. Another order, even of nearly the same energy, can halve or double a heavy mass.", "In reality an actinide's 5f bands are much changed by spin–orbit coupling and by correlation, which are left out, so the figures for any edge that is made of them are only a rough guide.", "The remaining notes are on the crystal's structure and ground state.", "r²SCAN binds monovalent Cu in oxides too weakly against divalent Cu and the metal, by about 0.1 eV for each Cu atom in our test against measurement. So it makes Cu₂O unstable against CuO and Cu, though the real one is stable.", "A partly filled 5f shell has several states in r²SCAN, and a calculation can end in one that is up to 0.1 eV per atom above the lowest, with another gap and another ranking of the magnetic orders. An order of the 5f electrons can distort a crystal far more here than it really does: in our tests it strained a cubic one by 3.5%.", "r²SCAN puts the filled 5f levels of plutonium too high and the empty ones too low, so the real gap may be much wider than r²SCAN's, as it was by 1.5 to 2 eV in our tests of three dioxides.", "r²SCAN can choose the wrong magnetic order, or give one to a crystal that really has none."], "caution": "Some of these results are doubtful; see the notes after them.", "values": {"electron_mass_mₑ": 4.9, "electron_masses_by_direction_mₑ": {"at 18° from the normal to the ac plane": 2.1, "at 24° from [11−1]": 11, "at 4° from [101]": 24}, "electron_density_of_states_mass_mₑ": 7.9, "effective_density_of_conduction_states_at_300_K_per_cm3": 5.5e+20, "distance_to_the_next_conduction_band_of_its_spin_eV": 0.21, "hole_mass_mₑ": 4.9, "hole_masses_by_direction_mₑ": {"at 15° from the normal to the ac plane": 3.3, "at 18° from the normal to the bc plane": 4.7, "at 18° from [111]": 10}, "hole_density_of_states_mass_mₑ": 7.1, "effective_density_of_valence_states_at_300_K_per_cm3": 4.7e+20, "distance_to_the_next_valence_band_of_its_spin_eV": 0.1}, "structure": {"cell": {"a": 4.659, "b": 4.694, "c": 7.106, "alpha": 86.94, "beta": 85.93, "gamma": 88.14}, "sites": [["Ag", "1a", 0, 0, 0], ["Cu", "1b", 0, 0, 0.5], ["Pu", "2i", 0.4953, 0.4941, 0.2554], ["O", "2i", 0.2018, 0.224, 0.2862], ["O", "2i", 0.2107, 0.2418, 0.7608], ["O", "2i", 0.3099, 0.7206, 0.4958], ["O", "2i", 0.3341, 0.711, 0.995]], "relaxed_in": "r²SCAN", "starting_structure": "a calculated one from the Alexandria database"}, "ground_state": {"method": "r²SCAN", "program": "dft", "energy_above_hull_meV_per_atom": 97, "magnetic_order": "antiferromagnetic"}, "notes_on_the_results": {"notes": ["HSE06 puts a band edge in another valley, so the masses may differ from these.", "The gap of these bands, 0.53 eV, is well under HSE06's, 1.83, so their edges may be other states than the real ones, or have other shapes.", "The real crystal may be a metal, without these band edges.", "The magnetic cell is twice as large as the crystal's primitive cell. That folds the bands, so the next band can be the same one, brought from another wavevector.", "The remaining notes are on the crystal's structure and ground state.", "The crystal's relaxation began in space group Cmmm with 12 atoms in the primitive cell, and didn't keep that symmetry.", "The ground state's moments on plutonium are the spins alone, without the orbital moments that spin–orbit coupling brings. The real moments on plutonium, and their order, may be quite different, or they may vanish.", "Against the structure on which the magnetic orders were first compared, the lowest one's relaxation strains the crystal by up to 4.9% and shifts atoms by up to 0.21 Å."], "on_the_method": {"known_error": "We have no test on magnets or on bands as narrow as its electrons' and holes', whose masses depend strongly on the functional, and whose real carriers often hop as small polarons."}}, "run_times": {"this_property": ["r²SCAN single point with band energies, 6 runs (24 atoms, 120 k-points, spin-polarised): from 93 s (bands at 2 k-points) to 4.0 min (bands at 305 k-points) on 16 vCPUs, summing to 17 min.", "BoltzTraP2, band interpolation and Boltzmann transport (24 atoms, 16 bands, 620 irreducible k-points): 9 s on 4 vCPUs (AMD EPYC).", "Together these used 4.5 vCPU-hours."]}}